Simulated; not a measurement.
{"formula": "CuS3O9", "space_group": "Cc", "property": "relaxed structure and formation energy", "method": {"name": "r²SCAN", "program": "dft", "known_error": "On oxides and halides in our tests, it missed measured formation enthalpies by 0.07 eV per atom and volumes by 1% on average. Its competing phases and elements may have used any of our builds. Put on one zero, their energies agreed within 0.13 meV per atom in nine of ten, but about one magnetic run in fifty ended in another state."}, "notes": ["The hull is built from a list of measured and predicted phases of these elements, in the same method. Most of those were relaxed by a learned potential and then loosely by DFT, which in a few left the potential's cell as it was.", "In our tests the cohesive energies of 22 transition metals missed by 0.4 eV per atom on average, and a compound carries its elements' errors in proportion.", "A label such as S1 counts that element's sites, in the structure's order.", "The formation energy is relative to fcc Cu, orthorhombic S₈ and O₂ molecules.", "Our list of phases has no other structure of this formula, so none was compared.", "r²SCAN binds monovalent Cu in oxides too weakly against divalent Cu and the metal, by about 0.1 eV for each Cu atom in our test against measurement. So it makes Cu₂O unstable against CuO and Cu, though the real one is stable.", "Its gap is called direct or indirect in the zone of the magnetic cell, which is twice as large as the crystal's primitive cell and folds its bands.", "r²SCAN can choose the wrong magnetic order, or give one to a crystal that really has none."], "caution": "Some of these results are doubtful; see the notes after them.", "structure": {"cell": {"a": 13.399, "b": 7.485, "c": 8.819, "beta": 126.75}, "sites": [["Cu", "4a", 0, 0.2422, 0], ["S", "4a", 0.1026, 0.457, 0.8038], ["S", "4a", 0.2379, 0.039, 0.7593], ["S", "4a", 0.364, 0.4897, 0.6234], ["O", "4a", 0.0514, 0.3308, 0.6548], ["O", "4a", 0.0801, 0.3531, 0.251], ["O", "4a", 0.0824, 0.4232, 0.947], ["O", "4a", 0.1643, 0.0405, 0.0726], ["O", "4a", 0.253, 0.4335, 0.9143], ["O", "4a", 0.3202, 0.3352, 0.6608], ["O", "4a", 0.3321, 0.0756, 0.4106], ["O", "4a", 0.3925, 0.3534, 0.2418], ["O", "4a", 0.4629, 0.46, 0.601]], "relaxed_in": "r²SCAN", "before_relaxation": {"source": "a calculated one from the Alexandria database", "space_group": "Cc", "cell": {"a": 13.768, "b": 7.557, "c": 8.972, "beta": 126.73}, "sites": [["Cu", "4a", 0, 0.2425, 0], ["S", "4a", 0.1043, 0.4572, 0.8081], ["S", "4a", 0.2391, 0.0433, 0.7582], ["S", "4a", 0.3647, 0.4871, 0.6252], ["O", "4a", 0.057, 0.3292, 0.6632], ["O", "4a", 0.0795, 0.3542, 0.2526], ["O", "4a", 0.0845, 0.4241, 0.95], ["O", "4a", 0.1632, 0.0407, 0.0763], ["O", "4a", 0.2535, 0.4369, 0.9182], ["O", "4a", 0.324, 0.3328, 0.6657], ["O", "4a", 0.3356, 0.0658, 0.4084], ["O", "4a", 0.394, 0.3553, 0.2418], ["O", "4a", 0.4601, 0.4587, 0.5994]]}}, "values": {"formation_energy_eV_per_atom": -1.144, "energy_above_hull_meV_per_atom": 29, "cohesive_energy_eV_per_atom": 4.09, "band_gap_eV": 1.4, "gap_is_direct": true, "least_direct_gap_eV": 1.4, "density_g_per_cm3": 2.85, "volume_Å3_per_atom": 13.63, "magnetic_order": "antiferromagnetic", "kind_of_order_is_decided_in_this_method": true, "net_moment_μB_per_formula_unit": 0.0, "dimensions_of_bonding": 3, "is_polar": true, "nearest_neighbours_Å": {"S–O": 1.42, "Cu–O": 1.96}, "neighbours": {"Cu": "6 O (4 at 1.96 to 1.97 and 2 at 2.33 to 2.42 Å) [CuO₆ octahedron, uneven bonds, angles 81 to 100°]", "S1 and S3": "4 O at 1.42 to 1.64 Å", "S2": "2 O at 1.45 Å (115° apart)", "O1 and O6": "1 S at 1.42 Å", "O2, O3, O8 and O9": "1 S at 1.46 to 1.47 Å and 1 Cu at 1.96 to 1.97 Å (S–O–Cu 129 to 145°)", "O4 and O7": "1 S at 1.45 Å and 1 Cu at 2.33 to 2.42 Å (S–O–Cu 117 to 142°)", "O5": "2 S at 1.63 and 1.64 Å (127° apart)"}, "lowest_mixture_of_other_formulas": [{"formula": "CuS2O7", "space_group": "P-1", "share_of_atoms": 0.769, "formation_energy_eV_per_atom": -1.213, "structure_is_by_analogy": true}, {"formula": "SO2", "space_group": "Aea2", "share_of_atoms": 0.231, "formation_energy_eV_per_atom": -1.039, "structure_is_from": "the Materials Project"}], "energy_above_that_mixture_meV_per_atom": 29}, "notes_on_the_results": {"notes": ["DFT reaches this structure both by itself and after a learned potential has taken the relaxation's first steps. No distortion of lower symmetry was looked for, except any that an order of spins or orbitals brings, so the crystal may be unstable against one.", "Through its 6 O, Cu shares corners with 6 S. Through their 4 O, S1 and S3 each share corners with 2 Cu and 1 S (S–O–S 127°). Through its 2 O, S2 shares corners with 2 Cu.", "Without a U, the gap in r²SCAN of a compound with moments on an open d shell can be several times too narrow."]}, "run_times": {"relaxation_and_ground_state": ["The learned potential PET-MAD, first guess at the structure, which DFT may not use (26 atoms): 18 s on 4 vCPUs (AMD EPYC).", "r²SCAN single point, 3 runs (26 atoms, 3×3×3 k-mesh): from 13 s (light settings) to 34 s (spin-polarised) on 4 vCPUs (AMD EPYC), summing to 69 s.", "r²SCAN single point, 16 runs (spin-polarised): from 10 s (26 atoms, 36 k-points, light settings) to 95 s (52 atoms, 64 k-points) on 16 vCPUs (AMD EPYC), summing to 7.1 min.", "r²SCAN relaxation, 2 runs (26 atoms, 3×3×3 k-mesh, spin-polarised): 27 s (8 steps) and 31 s (9 steps) on 16 vCPUs (AMD EPYC).", "r²SCAN single point with band energies, 2 runs (52 atoms, 64 k-points, spin-polarised): 2.9 min (bands at 47 k-points) and 7.7 min (bands at 96 k-points) on 16 vCPUs (AMD EPYC).", "Together these used 5.1 vCPU-hours."]}}